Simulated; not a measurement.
{"formula": "BaCu2Al9", "space_group": "I4_1/amd", "property": "relaxed structure and formation energy", "method": {"name": "r²SCAN", "program": "dft", "known_error": "On alloys and other crystals with few anions or none in our tests, it missed measured formation enthalpies by 0.05 eV per atom and volumes by 1.5% on average. Its competing phases and elements may have used any of our builds. Put on one zero, their energies agreed within 0.13 meV per atom in nine of ten, but about one magnetic run in fifty ended in another state."}, "notes": ["A learned potential took the relaxation's first steps, and DFT finished it. No distortion of lower symmetry was looked for, except any that an order of spins or orbitals brings, so the crystal may be unstable against one.", "The hull is built from a list of measured and predicted phases of these elements, in the same method. Most of those were relaxed by a learned potential and then loosely by DFT, which in a few left the potential's cell as it was.", "In our tests the cohesive energies of 22 transition metals missed by 0.4 eV per atom on average, and a compound carries its elements' errors in proportion.", "The states at the Fermi level are averaged over about 0.1 eV.", "A label such as Al1 counts that element's sites, in the structure's order.", "The formation energy is relative to bcc Ba, fcc Cu and fcc Al.", "Our list of phases has no other structure of this formula, so none was compared."], "values": {"formation_energy_eV_per_atom": -0.158, "energy_above_hull_meV_per_atom": 64, "cohesive_energy_eV_per_atom": 3.67, "band_gap_eV": 0.0, "states_at_fermi_level_per_eV_per_atom": 0.35, "unenhanced_sommerfeld_coefficient_mJ_per_K2_per_mol_of_atoms": 0.82, "density_g_per_cm3": 4.0, "volume_Å3_per_atom": 17.56, "magnetic_order": "none", "dimensions_of_bonding": 3, "is_polar": false, "nearest_neighbours_Å": {"Cu–Al": 2.6, "Ba–Al": 3.42}, "neighbours": {"Ba": "18 Al (8 at 3.42, 8 at 3.53 and 2 at 3.61 Å) and 4 Cu at 3.82 Å", "Cu": "10 Al (4 at 2.60, 4 at 2.66 and 2 at 2.85 Å) and 2 Ba at 3.82 Å", "Al1": "4 Cu at 2.85 Å, 8 Al at 2.88 Å and 2 Ba at 3.61 Å", "Al2": "2 Cu at 2.60 and 2.66 Å, 8 Al at 2.69 to 2.94 Å and 2 Ba at 3.42 and 3.53 Å"}, "lowest_mixture_of_other_formulas": [{"formula": "CuAl2", "space_group": "Fm-3m", "share_of_atoms": 0.5, "formation_energy_eV_per_atom": -0.211, "structure_is_from": "the Materials Project"}, {"formula": "BaAl4", "space_group": "I4/mmm", "share_of_atoms": 0.417, "formation_energy_eV_per_atom": -0.28, "structure_is_from": "the Materials Project"}, {"formula": "Al", "share_of_atoms": 0.083}], "energy_above_that_mixture_meV_per_atom": 64}, "structure": {"origin_choice": 2, "cell": {"a": 10.809, "c": 7.215}, "sites": [["Ba", "4a", 0, 0.75, 0.125], ["Cu", "8d", 0, 0, 0.5], ["Al", "4b", 0, 0.25, 0.375], ["Al", "32i", 0.1246, 0.0491, 0.19]], "relaxed_in": "r²SCAN", "before_relaxation": {"source": "a calculated one from the Alexandria database", "space_group": "I4_1/amd", "origin_choice": 2, "cell": {"a": 10.886, "c": 7.309}, "sites": [["Ba", "4a", 0, 0.75, 0.125], ["Cu", "8d", 0, 0, 0.5], ["Al", "4b", 0, 0.25, 0.375], ["Al", "32i", 0.1246, 0.0489, 0.1887]]}}, "notes_on_the_results": {"notes": ["No moments survive from a start with parallel spins."]}, "run_times": {"relaxation_and_ground_state": ["The learned potential PET-MAD, first guess at the structure, which DFT may not use (24 atoms): 21 s on 4 vCPUs (AMD EPYC).", "r²SCAN single point, 2 runs (24 atoms): 14 s (96 k-points, light settings) and 21 s (32 k-points, spin-polarised) on 4 vCPUs (AMD EPYC).", "r²SCAN single point, 2 runs (24 atoms): 11 s (256 k-points) and 11 s (96 k-points, spin-polarised, light settings) on 16 vCPUs (AMD EPYC).", "r²SCAN relaxation, 2 runs (24 atoms, 5 steps): 13 s (96 k-points) and 22 s (256 k-points) on 16 vCPUs (AMD EPYC).", "r²SCAN single point with band energies (24 atoms, 108 k-points, bands at 72 k-points): 16 s on 16 vCPUs (AMD EPYC).", "Together these used 23 vCPU-minutes."]}}